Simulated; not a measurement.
{"formula": "In2Te2S", "space_group": "Imm2", "property": "Seebeck coefficient against doping and temperature", "of": {"carriers": "holes"}, "method": {"name": "Boltzmann equation at a constant relaxation time, on HSE06's bands with spin–orbit coupling, as our own script fitted them to its levels and r²SCAN's", "program": "The DFT code and BoltzTraP2 26.3.1"}, "notes": ["BoltzTraP2 interpolated the bands from 275 k-points that symmetry leaves distinct, and misses further points near the edges by about 1 meV.", "Each mass is that of one parabolic band with as many holes and the same conductivity or Seebeck coefficient.", "The values without an axis are for grains of all orientations side by side.", "While one sign of carrier conducts, the coefficient depends on how the relaxation time changes with energy, and not on its length. The second set of values has scattering in proportion to the density of states, which in doped crystals missed measurements by more, nearly always falling short, and sometimes had the wrong sign.", "Doping only moves the Fermi level in the static crystal's bands, which is crude at 10²¹ per cm³. Phonon drag and polarons are left out, and whether the crystal can be so doped or so heated isn't calculated.", "The remaining notes are on the crystal's structure and ground state.", "The gap in r²SCAN+rVV10 is typically 20 to 30% too narrow, by our tests.", "With spin–orbit coupling a gap in r²SCAN+rVV10 is usually too narrow, so it needn't be nearer the real one than the gap without."], "caution": "Some of these results are doubtful; see the notes after them.", "values": {"net_doping_per_cm3": [1e+18, 1e+19, 1e+20, 1e+21], "seebeck_coefficient_microvolt_per_K": {"300 K": [398, 214, 98, 48], "600 K": [544, 351, 192, 95], "900 K": [643, 447, 266, 133]}, "seebeck_coefficient_with_scattering_by_density_of_states_microvolt_per_K": {"300 K": [315, 131, 21, 7], "600 K": [429, 236, 79, 20], "900 K": [510, 314, 137, 38]}, "seebeck_coefficient_by_axis_microvolt_per_K": {"a": {"300 K": [389, 208, 119, 58], "600 K": [572, 381, 230, 111], "900 K": [683, 487, 305, 151]}, "b": {"300 K": [395, 211, 87, 42], "600 K": [528, 335, 172, 83], "900 K": [620, 424, 243, 118]}, "c": {"300 K": [416, 235, 116, 50], "600 K": [571, 378, 211, 102], "900 K": [666, 470, 285, 143]}}, "conductivity_over_relaxation_time_1e18_per_ohm_m_s": {"300 K": [0.064, 0.6, 4.2, 30], "600 K": [0.045, 0.44, 3.8, 29], "900 K": [0.037, 0.36, 3.4, 27]}, "conductivity_over_relaxation_time_by_axis_1e18_per_ohm_m_s": {"a": {"300 K": [0.031, 0.28, 1.9, 24], "600 K": [0.023, 0.22, 2.1, 23], "900 K": [0.022, 0.22, 2.1, 22]}, "b": {"300 K": [0.13, 1.2, 8.1, 44], "600 K": [0.086, 0.83, 6.8, 42], "900 K": [0.063, 0.62, 5.6, 38]}, "c": {"300 K": [0.032, 0.31, 2.7, 23], "600 K": [0.028, 0.28, 2.6, 23], "900 K": [0.025, 0.25, 2.4, 22]}}, "undoped_seebeck_coefficient_microvolt_per_K": {"900 K": -540}, "undoped_seebeck_coefficient_with_scattering_by_density_of_states_microvolt_per_K": {"900 K": -872}, "undoped_seebeck_coefficient_by_axis_microvolt_per_K": {"a": {"900 K": -707}, "b": {"900 K": -413}, "c": {"900 K": -572}}, "undoped_conductivity_over_relaxation_time_1e18_per_ohm_m_s": {"900 K": 0.00015}, "undoped_conductivity_over_relaxation_time_by_axis_1e18_per_ohm_m_s": {"a": {"900 K": 0.00013}, "b": {"900 K": 0.0002}, "c": {"900 K": 0.00011}}, "undoped_carriers_of_each_sign_per_cm3": {"900 K": 980000000000000.0}, "fermi_level_below_the_valence_band_top_eV": {"300 K": [-0.05, 0.01, 0.12, 0.33], "600 K": [-0.18, -0.06, 0.08, 0.31], "900 K": [-0.35, -0.17, 0.02, 0.28]}, "conductivity_mass_in_electron_masses": {"300 K": [0.44, 0.47, 0.67, 0.93], "600 K": [0.62, 0.64, 0.74, 0.97], "900 K": [0.77, 0.78, 0.83, 1.0]}, "seebeck_mass_in_electron_masses": {"300 K": [0.47, 0.5, 0.76, 1.6], "600 K": [0.74, 0.77, 0.96, 1.7], "900 K": [1.1, 1.1, 1.2, 1.7]}, "highest_power_factor_over_relaxation_time_1e10_W_per_m_K2_s": {"300 K": 7.1, "600 K": 26, "900 K": 48}, "doping_at_that_power_factor_per_cm3": {"300 K": 1e+21, "600 K": 1e+21, "900 K": 1e+21}, "seebeck_coefficient_at_that_power_factor_microvolt_per_K": {"300 K": 48, "600 K": 95, "900 K": 133}, "with_a_coefficient_of_at_least_100_microvolt_per_K": {"highest_power_factor_over_relaxation_time_1e10_W_per_m_K2_s": {"300 K": 4.0, "600 K": 26}, "doping_at_that_power_factor_per_cm3": {"300 K": 9e+19, "600 K": 9e+20}, "seebeck_coefficient_at_that_power_factor_microvolt_per_K": {"300 K": 100, "600 K": 100}}, "gap_of_these_bands_eV": 1.63}, "structure": {"cell": {"a": 4.362, "b": 12.73, "c": 5.889}, "sites": [["In", "4d", 0, 0.1507, 0], ["Te", "4d", 0, 0.3532, 0.1906], ["S", "2a", 0, 0, 0.2505]], "relaxed_in": "r²SCAN+rVV10", "starting_structure": "a calculated one, made by putting other elements into a structure from the Materials Project or the Crystallography Open Database and relaxing it with the learned potential PET-OMat"}, "ground_state": {"method": "r²SCAN+rVV10", "program": "dft", "energy_above_hull_meV_per_atom": 45, "magnetic_order": "none"}, "notes_on_the_results": {"notes": ["The bands are r²SCAN's, corrected by a fit to HSE06's own levels at 51 k-points. Near the edges the fit misses a point that is left out of it by about 3 meV, on average.", "The bands have a gap of 1.63 eV, against a gap of 1.32 eV in r²SCAN with spin–orbit coupling.", "Within 0.3 eV of their top, the valence bands have maxima at Γ (one valley) and at a point near k = (0.03, 0.01, 0) (2 valleys, in one spin–orbit branch, 0.16 eV lower). Here k is in the reciprocal axes of the conventional cell. Valleys with a barrier of under 15 meV between them count as one. Where the coupling parts the spins, a valley that is named for a point may lie beside it.", "The undoped values hang on the gap, and the coefficient above all on the assumption that electrons and holes have the same relaxation time. At 900 K they hold only for a perfect crystal, since a real one's defects can outnumber so few carriers. At 900 K the coefficient can be tens of μV/K off, since the sums count no state over 18 kT from the Fermi level. At 300 and 600 K the gap is too wide for the sums to give them.", "The highest power factor is sought among the dopings of 10¹⁷ to 10²¹ per cm³ that give the coefficient the carriers' own sign, and leave the Fermi level within 0.5 eV of the gap. At 300, 600 and 900 K it is still rising at one of those limits. At 300 and 600 K its coefficient is under 100 μV/K in size, so the carriers' own conduction of heat would leave a poor thermoelectric."], "on_the_method": {"known_error": "In our only tests with gaps over 1 eV in r²SCAN, on three oxides and TiCoSb, whose gaps reach 2.2 eV, it fell short of all 14 measured coefficients, typically by a third."}}, "run_times": {"this_property": ["r²SCAN single point, 2 runs (5 atoms): 10 s (240 k-points) and 12 s (64 k-points) on 4 vCPUs (AMD EPYC).", "r²SCAN single point with band energies, 2 runs (5 atoms, 64 k-points): 9 s (bands at 22 k-points) and 14 s (bands at 78 k-points) on 4 vCPUs (AMD EPYC).", "r²SCAN+SOC single point with band energies, 3 runs (5 atoms, 64 k-points): from 17 s (bands at 48 k-points) to 29 s (bands at 158 k-points) on 16 vCPUs (AMD EPYC), summing to 71 s.", "r²SCAN+SOC single point with band energies, 4 runs (5 atoms, 64 k-points): from 19 s (bands at 8 k-points) to 28 s (bands at 15 k-points) on 4 vCPUs (AMD EPYC), summing to 91 s.", "Gaussian-process model of a hybrid's correction to the bands, 3 runs: 2 to 3 s each on 4 vCPUs (AMD EPYC), summing to 7 s.", "HSE06+SOC single point with band energies, 2 runs (5 atoms, 48 k-points, light settings): 2.2 min (bands at 16 k-points) and 2.5 min (bands at 20 k-points) on 16 vCPUs (AMD EPYC).", "BoltzTraP2, band interpolation and Boltzmann transport (5 atoms, 10 bands, 275 irreducible k-points): 19 s on 4 vCPUs (AMD EPYC).", "BoltzTraP2, band interpolation and search for valleys (5 atoms, 10 bands, 275 irreducible k-points): 15 s on 4 vCPUs (AMD EPYC).", "Together these used 1.8 vCPU-hours."]}}